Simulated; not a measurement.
{"formula": "NiFe5O8", "space_group": "R-3m", "property": "surface energy and work function", "of": {"face": "(0 1 -1 2)", "terminations": ["Fe2O4, with Fe at 1.05 Å beneath it as cut", "Fe, with NiFeO4 at 1.04 Å beneath it as cut"]}, "method": {"name": "r²SCAN on a slab", "program": "dft", "known_error": "In our r²SCAN tests on four faces of Fe and Ni, work functions were 0.25 to 1.0 eV too low, and Fe's mean surface energy matched measurement; other magnets' are untested."}, "notes": ["The slab was started in the crystal's magnetic order, and no other was tried at the face.", "The surface stress is rough: in our test on one face of a metal, it went from 0.8 to 1.9 N/m with the mesh and the thickness.", "The moments are sizes, for each element's outermost atoms, however deep those lie. Each is within a sphere whose radius is about 0.4 of its atom's shortest bond, so a change in that bond at the face changes the value by that alone.", "The cut breaks 14.4 Fe–O (1.88 to 2.05 Å) and 2.9 Ni–O (2.05 Å) bonds per nm², for the two new faces together.", "The slab's two sides differ, so its energy and stress are their means, and any pair of numbers is in the order of the terminations.", "In r²SCAN+U (U = 2.4 eV on Ni and 2.5 eV on Fe) the crystal has a gap of 0.44 eV. Here it's relaxed and cut without the U, which our slabs keep only for closed shells, or for magnets with a clear gap. The slab's d or f electrons may still have settled in other orbitals than the crystal's, which isn't checked directly.", "The slab's atoms weren't shaken in DFT, so any distortion that orders the orbitals at the face may have been missed. In our tests with a U on six faces whose ions have a choice of orbitals, shaking lowered two surface energies, by 12 and 23%.", "The slab is bare and stoichiometric. A learned potential (PET-OMat) chose its cut and starting positions, from which r²SCAN relaxed it, with its middle held. A reconstruction may have been missed, and no other thickness was tried.", "The remaining notes are on the crystal's structure and ground state.", "Without a U, r²SCAN can turn an insulating oxide or halide with moments into a metal.", "r²SCAN can give a metal moments that are too large, or that the real one lacks, and can choose the wrong order."], "caution": "Some of these results are doubtful; see the notes after them.", "values": {"mean_surface_energy_J_per_m2": 1.33, "work_function_eV": [5.24, 3.9], "mean_tensile_surface_stress_averaged_over_directions_N_per_m": 0.6, "outer_atoms_move_out_from_slab_middle_A": [{"O": -0.06, "Fe": -0.14}, {"Fe": -0.8}], "moment_within_spheres_of_topmost_atoms_μB": [{"Fe": 3.7, "Ni": 1.6}, {"Fe": 3.03, "Ni": 1.53}], "their_moment_within_spheres_in_the_crystal_μB": [{"Fe": 3.68, "Ni": 1.57}, {"Fe": 3.55, "Ni": 1.57}]}, "structure": {"cell": {"a": 5.878, "c": 14.498}, "sites": [["Ni", "3a", 0, 0, 0], ["Fe", "6c", 0, 0, 0.3756], ["Fe", "9d", 0.5, 0, 0.5], ["O", "6c", 0, 0, 0.2462], ["O", "18h", 0.1599, 0.8401, 0.0864]], "relaxed_in": "r²SCAN", "starting_structure": "a calculated one from the Materials Project", "slab": {"atoms": 42, "thickness_A": 12.5, "surface_cell": {"a": 5.91, "b": 5.88, "gamma": 90.0}}}, "ground_state": {"method": "r²SCAN", "program": "dft", "energy_above_hull_meV_per_atom": 0, "magnetic_order": "ferrimagnetic"}, "notes_on_the_results": {"notes": ["Those differ slightly, which adds to the error of any difference between the runs, and can by itself fail a check.", "Relaxing moves Fe atoms by up to 1.1 Å, so the values are of a face that has rearranged, and may no longer end as it was cut.", "Another cut of this face gives 1.29 J/m², as the mean of its two sides.", "The remaining notes are on the crystal's structure and ground state.", "The ground state's Fermi level lies about 0.3 eV above a gap of about 0.7 eV, with 1 electron between them for every 14 atoms."]}, "run_times": {"this_property": ["The learned potential PET-OMat, first guess at the structure, which DFT may not use (14 atoms): 10 s on 4 vCPUs (AMD EPYC).", "The learned potential PET-OMat, screening and relaxations of candidate slabs, 4 runs: from 2.0 min (at most 96 atoms, 1 face) to 4.5 min (at most 96 atoms, 12 faces) on 16 vCPUs, summing to 12 min.", "r²SCAN relaxation in a fixed cell, 5 runs (spin-polarised, cell with vacuum): from 2.5 min (42 atoms, 49 k-points, 6 steps) to 24 min (84 atoms, 25 k-points, 17 steps) on 16 vCPUs (AMD EPYC), summing to 40 min.", "r²SCAN single point, 11 runs (spin-polarised): from 81 s (14 atoms, 1,400 k-points) to 9.2 min (28 atoms, 784 k-points) on 16 vCPUs (AMD EPYC), summing to 57 min.", "r²SCAN relaxation in a fixed cell (42 atoms, 49 k-points, spin-polarised, cell with vacuum, 6 steps): 10 min on 16 vCPUs (AMD EPYC).", "r²SCAN single point (42 atoms, 100 k-points, spin-polarised, cell with vacuum): 3.8 min on 16 vCPUs (AMD EPYC).", "Together these used 33 vCPU-hours.", "These runs were for 6 cuts of its faces together."]}}